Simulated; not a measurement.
{"formula": "SrGa2SnO6", "space_group": "R-3", "property": "phonon spectrum", "method": {"name": "harmonic phonons by finite displacements in r²SCAN", "program": "The DFT code for the forces and phonopy 4.13 for the interpolation, with our own scripts for the force constants and sums", "known_error": "In our tests of r²SCAN on insulators without moments, the highest optical frequency at Γ, without any longitudinal shift, was typically 1.3% from the measured one (91 crystals) and the entropy at 298 K 1.2% (62), with nine in ten within about 6 and 4%, but one soft polar mode was 30% too low."}, "notes": ["The force constants are from frozen waves at 4 distinct wavevectors, on a superlattice that is at least 10 Å across.", "The LO–TO splitting is from Born charges and ε∞ found by perturbation theory with r²SCAN.", "The optical frequencies at Γ are without the shift of the longitudinal modes.", "The sums over the modes are given whether or not the crystal survives to each temperature, and leave out anharmonicity and thermal expansion.", "An instability between the calculated wavevectors could be missed, as could a weak one to a uniform strain.", "The Debye temperature is that of a Debye spectrum with the same mean frequency, and can lie far from the usual one, which rests on the sound waves.", "The dispersion's lines are in the reciprocal axes of the conventional cell, and run from Γ up to the wave that doubles the primitive cell. A point with * is interpolated, which is least sure for the lowest branches, and can make a real mode imaginary. At ζ = 0 the longitudinal modes have their shift for that direction.", "Wavevectors q are in the reciprocal axes of the conventional cell.", "The values leave out spin–orbit coupling.", "The remaining notes are on the crystal's structure and ground state.", "The gap in r²SCAN is typically 20 to 30% too narrow, by our tests."], "values": {"has_imaginary_modes": false, "highest_frequency_cm-1": 649, "optical_frequencies_at_gamma_cm-1": [103, 103, 130, 157, 207, 232, 232, 255, 255, 300, 300, 350, 350, 409, 411, 431, 431, 469, 469, 527, 549, 549, 557, 569, 580, 580, 609], "highest_longitudinal_frequency_at_gamma_cm-1": 649, "frequencies_at_zone_boundary_cm-1": {"q = (0, 0, 3/2)": [51, 51, 89, 89, 108, 142, 150, 225, 237, 237, 256, 256, 303, 303, 347, 347, 401, 432, 438, 438, 460, 460, 542, 546, 546, 559, 583, 583, 611, 649], "q = (0, 1/2, 1)": [65, 90, 115, 134, 139, 149, 174, 176, 196, 241, 245, 287, 311, 320, 331, 351, 380, 388, 449, 474, 481, 494, 507, 544, 554, 580, 580, 596, 609, 629], "q = (1/2, 0, 1/2)": [81, 94, 106, 112, 142, 159, 174, 176, 205, 237, 244, 292, 313, 317, 322, 346, 378, 390, 441, 474, 475, 500, 512, 550, 553, 562, 586, 592, 622, 630]}, "dispersion_cm-1": {"(ζ, 0, 0)": {"ζ = 0": [0, 0, 0, 103, 107, 130, 157, 207, 232, 255, 255, 256, 300, 333, 350, 350, 409, 411, 431, 469, 469, 527, 549, 549, 557, 566, 569, 580, 609, 644], "ζ = 3/4*": [73, 83, 97, 110, 124, 142, 153, 201, 211, 228, 264, 282, 294, 318, 351, 357, 390, 393, 440, 471, 482, 492, 509, 549, 556, 571, 575, 587, 618, 630], "ζ = 3/2": [65, 90, 115, 134, 139, 149, 174, 176, 196, 241, 245, 287, 311, 320, 331, 351, 380, 388, 449, 474, 481, 494, 507, 544, 554, 580, 580, 596, 609, 629]}, "(ζ, ζ, 0)": {"ζ = 0": [0, 0, 0, 103, 107, 130, 157, 207, 232, 255, 255, 256, 300, 333, 350, 350, 409, 411, 431, 469, 469, 527, 549, 549, 557, 566, 569, 580, 609, 644], "ζ = 1/3*": [79, 90, 111, 126, 138, 145, 156, 173, 202, 270, 274, 277, 294, 312, 313, 365, 371, 376, 464, 466, 474, 502, 518, 525, 552, 571, 585, 596, 618, 634], "ζ = 1/2": [65, 90, 115, 134, 139, 149, 174, 176, 196, 241, 245, 287, 311, 320, 331, 351, 380, 388, 449, 474, 481, 494, 507, 544, 554, 580, 580, 596, 609, 629]}, "(0, 0, ζ)": {"ζ = 0": [0, 0, 0, 103, 103, 134, 157, 232, 232, 255, 255, 256, 300, 300, 350, 350, 409, 428, 431, 431, 469, 469, 542, 549, 549, 557, 580, 580, 609, 649], "ζ = 3/4*": [33, 33, 73, 97, 97, 134, 157, 234, 234, 243, 256, 256, 302, 302, 349, 349, 405, 430, 435, 435, 465, 465, 542, 547, 547, 558, 581, 581, 610, 649], "ζ = 3/2": [51, 51, 89, 89, 108, 142, 150, 225, 237, 237, 256, 256, 303, 303, 347, 347, 401, 432, 438, 438, 460, 460, 542, 546, 546, 559, 583, 583, 611, 649]}}, "density_of_states": {"bin_width_cm-1": 40, "percent_of_modes": [0, 4, 9, 9, 5, 6, 5, 9, 6, 7, 1, 7, 8, 7, 10, 6, 0]}, "mean_frequency_cm-1": 352, "mean_frequency_by_element_cm-1": {"Sr": 129, "Ga": 232, "Sn": 214, "O": 452}, "debye_temperature_of_the_mean_frequency_K": 675, "widest_gap_cm-1": 12, "branch_groups": [{"branches": 28, "range_cm-1": [0, 597], "kinetic_energy_percent": {"O": 58, "Ga": 21, "Sr": 11, "Sn": 11}}, {"branches": 2, "range_cm-1": [609, 649], "kinetic_energy_percent": {"O": 92}}], "zero_point_energy_meV_per_atom": 65.5, "vibrational_free_energy_meV_per_atom": {"50 K": 65, "100 K": 64, "200 K": 55, "298 K": 38, "600 K": -48, "1000 K": -218}, "vibrational_entropy_J_per_K_mol_atoms": {"50 K": 1.3, "100 K": 4.8, "200 K": 12.5, "298 K": 19.4, "600 K": 34.4, "1000 K": 46.6}, "isochoric_heat_capacity_J_per_K_mol_atoms": {"50 K": 2.9, "100 K": 7.6, "200 K": 15.1, "298 K": 19.2, "600 K": 23.2, "1000 K": 24.3}, "isochoric_specific_heat_at_298_K_J_per_g_K": 0.434, "mean_on_site_force_constant_N_per_m": {"Sr": 109, "Ga": 279, "Sn": 455, "O": 210}, "rms_displacement_along_one_axis_at_298_K_Å": {"Sr": 0.092, "Ga": 0.069, "Sn": 0.065, "O": 0.076}, "rms_displacement_along_one_axis_at_0_K_Å": {"Sr": 0.042, "Ga": 0.037, "Sn": 0.031, "O": 0.053}, "rms_displacement_by_axis_at_298_K_Å": {"Sr": {"c": 0.071, "perpendicular to c": 0.101}, "Ga": {"c": 0.082, "perpendicular to c": 0.06}, "Sn": {"c": 0.082, "perpendicular to c": 0.054}, "O": {"c": 0.084, "perpendicular to c": 0.072}}}, "structure": {"cell": {"a": 5.214, "c": 17.738}, "sites": [["Sr", "3a", 0, 0, 0], ["Ga", "6c", 0, 0, 0.1785], ["Sn", "3b", 0, 0, 0.5], ["O", "18f", 0.0044, 0.3236, 0.8925]], "relaxed_in": "r²SCAN", "starting_structure": "a calculated one from the Open Quantum Materials Database"}, "ground_state": {"method": "r²SCAN", "program": "dft", "energy_above_hull_meV_per_atom": 40, "magnetic_order": "none"}, "notes_on_the_results": {"notes": ["The zone's boundary is listed only where a wave doubles the cell. The softest mode there has 42% of its kinetic energy on Ga, 33% on Sn and 25% on O, and moves the atoms mostly perpendicular to c."]}, "run_times": {"this_property": ["r²SCAN single point, 13 runs (10 atoms, 128 k-points): 9 to 15 s each on 4 vCPUs (AMD EPYC), summing to 3.0 min.", "r²SCAN single point, 38 runs (20 atoms, 64 k-points): 9 to 20 s each on 16 vCPUs (AMD EPYC), summing to 7.2 min.", "r²SCAN DFPT permittivity and Born charges with their ground state (10 atoms, 81 k-points, further k-points of its own for the field's response): 10 s on 16 vCPUs (AMD EPYC).", "phonopy, phonon spectrum and thermal properties from given force constants (10 atoms): 4 s on 4 vCPUs (AMD EPYC).", "phonopy, phonon density of states from given force constants (10 atoms): 3 s on 4 vCPUs (AMD EPYC).", "phonopy, phonon dispersion from given force constants (10 atoms): 2 s on 4 vCPUs (AMD EPYC).", "Together these used 2.2 vCPU-hours."]}}